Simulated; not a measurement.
{"formula": "Y4MgRuZn2", "space_group": "R-3m", "property": "relaxed structure and formation energy", "method": {"name": "r²SCAN", "program": "dft", "known_error": "On alloys and other crystals with few anions or none in our tests, it missed measured formation enthalpies by 0.05 eV per atom and volumes by 1.5% on average. Its competing phases and elements may have used any of our builds. Put on one zero, their energies agreed within 0.13 meV per atom in nine of ten, but about one magnetic run in fifty ended in another state."}, "notes": ["A learned potential took the relaxation's first steps, and DFT finished it. No distortion of lower symmetry was looked for, except any that an order of spins or orbitals brings, so the crystal may be unstable against one.", "The hull is built from a list of measured and predicted phases of these elements, in the same method. Most of those were relaxed by a learned potential and then loosely by DFT, which in a few left the potential's cell as it was.", "In our tests the cohesive energies of 22 transition metals missed by 0.4 eV per atom on average, and a compound carries its elements' errors in proportion.", "The states at the Fermi level are averaged over about 0.1 eV.", "A label such as Y1 counts that element's sites, in the structure's order.", "Our list of phases has no other structure of this formula, so none was compared."], "structure": {"cell": {"a": 5.055, "c": 24.741}, "sites": [["Y", "6c", 0, 0, 0.1329], ["Y", "6c", 0, 0, 0.3859], ["Mg", "3a", 0, 0, 0], ["Ru", "3b", 0, 0, 0.5], ["Zn", "6c", 0, 0, 0.2593]], "relaxed_in": "r²SCAN", "before_relaxation": {"source": "a calculated one from the Alexandria database", "space_group": "R-3m", "cell": {"a": 5.074, "c": 24.851}, "sites": [["Y", "6c", 0, 0, 0.1327], ["Y", "6c", 0, 0, 0.3855], ["Mg", "3a", 0, 0, 0], ["Ru", "3b", 0, 0, 0.5], ["Zn", "6c", 0, 0, 0.2594]]}}, "values": {"formation_energy_eV_per_atom": -0.325, "energy_above_hull_meV_per_atom": 22, "cohesive_energy_eV_per_atom": 3.75, "band_gap_eV": 0.0, "states_at_fermi_level_per_eV_per_atom": 0.58, "unenhanced_sommerfeld_coefficient_mJ_per_K2_per_mol_of_atoms": 1.37, "density_g_per_cm3": 5.57, "volume_Å3_per_atom": 22.82, "magnetic_order": "none", "dimensions_of_bonding": 3, "is_polar": false, "nearest_neighbours_Å": {"Y–Ru": 2.82, "Y–Zn": 2.97, "Y–Mg": 3.2}, "neighbours": {"Y1": "3 Ru at 3.04 Å, 4 Zn (1 at 3.13 and 3 at 3.26 Å), 1 Mg at 3.29 Å and 6 Y (3 at 3.36 and 3 at 3.53 Å)", "Y2": "1 Ru at 2.82 Å, 4 Zn (3 at 2.97 and 1 at 3.13 Å), 3 Mg at 3.20 Å and 3 Y at 3.53 Å", "Mg": "8 Y (6 at 3.20 and 2 at 3.29 Å) and 6 Zn at 3.45 Å", "Ru": "8 Y (2 at 2.82 and 6 at 3.04 Å) [cube]", "Zn": "8 Y (3 at 2.97, 2 at 3.13 and 3 at 3.26 Å) and 3 Mg at 3.45 Å"}, "shortest_distances_of_other_pairs_Å": {"Ru–Zn": 3.71}, "lowest_mixture_of_other_formulas": [{"formula": "YMgZn", "space_group": "P-62m", "share_of_atoms": 0.375, "formation_energy_eV_per_atom": -0.317, "structure_is_from": "the Materials Project"}, {"formula": "Y5Ru2", "space_group": "C2/c", "share_of_atoms": 0.292, "formation_energy_eV_per_atom": -0.323, "structure_is_from": "the Materials Project"}, {"formula": "Y6RuZn5", "space_group": "Cmmm", "share_of_atoms": 0.167, "formation_energy_eV_per_atom": -0.405, "structure_is_from": "Alexandria"}, {"formula": "Y3RuZn2", "space_group": "Cmmm", "share_of_atoms": 0.167, "formation_energy_eV_per_atom": -0.401, "structure_is_by_analogy": true}], "energy_above_that_mixture_meV_per_atom": 22}, "notes_on_the_results": {"notes": ["The formation energy is relative to hcp Y (ferromagnetic in r²SCAN, unlike the real metal; the moments lower that metal by about 40 meV per Y atom), hcp Mg, hcp Ru and hcp Zn.", "No lower state came from starting with parallel or opposed spins."]}, "run_times": {"relaxation_and_ground_state": ["The learned potential PET-MAD, first guess at the structure, which DFT may not use (8 atoms): 12 s on 4 vCPUs (AMD EPYC).", "r²SCAN single point, 11 runs: from 8 s (8 atoms, 49 k-points, spin-polarised) to 25 s (16 atoms, 98 k-points, spin-polarised, light settings) on 4 vCPUs, summing to 2.5 min.", "r²SCAN relaxation (8 atoms, 242 k-points, 4 steps): 9 s on 16 vCPUs (AMD EPYC).", "r²SCAN single point with band energies (8 atoms, 256 k-points, bands at 150 k-points): 8 s on 16 vCPUs (AMD EPYC).", "Together these used 15 vCPU-minutes."]}}